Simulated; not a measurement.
{"series": "HfO2 with 2 Mg on cation sites and 2 anion vacancies, in a cell of 32 formula units, as a (111) film", "what_changes": "the strain", "about": "These values are gathered from the members' own records, and the series may have further members that aren't given here. A pair of members is compared in the methods that have both. The methods disagree on it if two put it in opposite orders, each by more than any stated margin, and it's otherwise too close to tell if one is within that margin. Signs are counted likewise. A percentage is null where the mean size is within the margin. Agreement between methods doesn't show that they're right.", "quantities": [{"quantity": "the monoclinic (P2₁/c) phase's energy over that of the polar phase in the film's named orientation, in meV per formula unit"}, {"quantity": "the tetragonal (P4₂/nmc) phase's energy over that of the polar phase in the film's named orientation, in meV per formula unit"}, {"quantity": "the best-oriented polar phase's energy over that of the polar phase in the film's named orientation, in meV per formula unit"}, {"quantity": "the polar phase's gap, in eV", "methods_and_checks": ["DFT, from structures that the learned potential PET-MAD proposed. Each semilocal functional has its own relaxations, and any other method is a single point on those of r²SCAN+rVV10. A film is a bulk cell, strained from its own composition's stress-free polar phase. The gap counts a defect's level. The nearest checks against measurements follow. The HSE06 gap, against a film of Hf0.5Zr0.5O2: 6% too high on 1 value (mark 10%). This met our marks."], "agreement": {"margin": 0.03, "all methods": {"on_each_pair's_order": {"disagree": 0, "too_close_to_tell": 2}}, "r²SCAN against r²SCAN+rVV10": {"on_each_pair's_order": {"agree": 2, "disagree": 0}, "mean_difference": 0.0533, "mean_absolute_difference_as_percent_of_the_mean_size": 1.2}, "PBEsol against r²SCAN+rVV10": {"on_each_pair's_order": {"disagree": 0, "too_close_to_tell": 2}, "mean_difference": -0.47, "mean_absolute_difference_as_percent_of_the_mean_size": 10.8}, "LDA against r²SCAN+rVV10": {"on_each_pair's_order": {"agree": 2, "disagree": 0}, "mean_difference": -0.48, "mean_absolute_difference_as_percent_of_the_mean_size": 11.1}, "HSE06 against r²SCAN+rVV10": {"on_each_pair's_order": {"agree": 2, "disagree": 0}, "mean_difference": 1.14, "mean_absolute_difference_as_percent_of_the_mean_size": 26.3}}}, {"quantity": "the barrier to uniform reversal by the tetragonal structure, in meV per formula unit"}, {"quantity": "the barrier to uniform reversal across the cation planes, in meV per formula unit"}, {"quantity": "the barrier on the lowest free path found, in meV per formula unit"}, {"quantity": "the polarisation that reverses by the tetragonal structure, in μC/cm²", "methods_and_checks": ["DFT, from structures that the learned potential PET-MAD proposed. Each semilocal functional has its own relaxations, and any other method is a single point on those of r²SCAN+rVV10. A film is a bulk cell, strained from its own composition's stress-free polar phase. The nearest checks against measurements follow, for r²SCAN+rVV10. The polarisation by the tetragonal route, against spontaneous ones inferred from Y-doped HfO2 films: 12% off on 3 values (mark 20%). This met our marks. That polarisation, against √3 times the remanent one of (111) HfO2 films with Ce, Y or Zr: 2.1 times as large on 5 values (mark 20%); the changes are 46% off; 2 of 2 go the right way. This missed our marks. A remanent value counts only the part of a film that is polar and switches."], "agreement": {"margin": 0.3, "all methods": {"on_each_pair's_order": {"agree": 2}}, "r²SCAN against r²SCAN+rVV10": {"on_each_pair's_order": {"agree": 3, "disagree": 0}, "mean_difference": -1.3, "mean_absolute_difference_as_percent_of_the_mean_size": 2.8}, "PBEsol against r²SCAN+rVV10": {"on_each_pair's_order": {"agree": 3, "disagree": 0}, "mean_difference": 0.433, "mean_absolute_difference_as_percent_of_the_mean_size": 0.9}, "LDA against r²SCAN+rVV10": {"on_each_pair's_order": {"agree": 2}, "mean_difference": 1.43, "mean_absolute_difference_as_percent_of_the_mean_size": 4.0}}}, {"quantity": "the polarisation that reverses across the cation planes, in μC/cm²", "methods_and_checks": ["DFT, from structures that the learned potential PET-MAD proposed. Each semilocal functional has its own relaxations, and any other method is a single point on those of r²SCAN+rVV10. A film is a bulk cell, strained from its own composition's stress-free polar phase. The nearest checks against measurements follow, for r²SCAN+rVV10. The polarisation by the tetragonal route, against spontaneous ones inferred from Y-doped HfO2 films: 12% off on 3 values (mark 20%). This met our marks. That polarisation, against √3 times the remanent one of (111) HfO2 films with Ce, Y or Zr: 2.1 times as large on 5 values (mark 20%); the changes are 46% off; 2 of 2 go the right way. This missed our marks. A remanent value counts only the part of a film that is polar and switches."], "agreement": {"margin": 0.3, "all methods": {"on_each_pair's_order": {"agree": 3, "disagree": 0}}, "r²SCAN against r²SCAN+rVV10": {"on_each_pair's_order": {"agree": 3, "disagree": 0}, "mean_difference": 0.733}, "PBEsol against r²SCAN+rVV10": {"on_each_pair's_order": {"agree": 3, "disagree": 0}, "mean_difference": -0.367, "mean_absolute_difference_as_percent_of_the_mean_size": 0.5}, "LDA against r²SCAN+rVV10": {"on_each_pair's_order": {"agree": 3, "disagree": 0}, "mean_difference": -0.133, "mean_absolute_difference_as_percent_of_the_mean_size": 0.3}}}]}